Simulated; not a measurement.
{"formula": "Hg(ClO3)(OH)", "space_group": "Pbcm", "property": "band gap", "method": {"name": "HSE06, without phonons or spin–orbit coupling, but for the values that name the coupling", "program": "dft", "known_error": "In our tests on crystals other than halides to which it gave 4 to 6 eV, HSE06 missed 14 measured band gaps by 0.4 eV on average, nearly always too narrow, and 28 edges of absorption by as much, either way."}, "notes": ["HSE06's band edges were sought on its k-mesh, at points where the ground state's bands lie at or near their edges, and where its own levels pointed to a narrower gap. So a place that symmetry doesn't fix is usually taken from those bands, and is only rough.", "The change that spin–orbit coupling makes to the gap is from HSE06 made self-consistent with it.", "Coordinates of k are in the reciprocal axes of the conventional cell."], "structure": {"cell": {"a": 4.641, "b": 11.287, "c": 7.166}, "sites": [["Hg", "4c", 0.0648, 0.25, 0], ["H", "4d", 0.0403, 0.5884, 0.25], ["Cl", "4d", 0.4965, 0.4412, 0.25], ["O", "4d", 0.0801, 0.1605, 0.25], ["O", "4d", 0.1701, 0.4468, 0.25], ["O", "8e", 0.4278, 0.6299, 0.5817]], "relaxed_in": "r²SCAN+rVV10", "starting_structure": "a measured one from the Crystallography Open Database"}, "values": {"band_gap_eV": 4.43, "gap_type": "indirect", "valence_top_at": "near k = (0.2, 0, 0.39)", "conduction_bottom_at": "Γ", "least_direct_gap_eV": 4.54, "least_direct_gap_at": "Γ", "band_gap_with_spin_orbit_eV": 4.4, "least_direct_gap_with_spin_orbit_eV": 4.53}, "ground_state": {"method": "r²SCAN+rVV10", "program": "dft", "energy_above_hull_meV_per_atom": 131, "band_gap_eV": 3.22, "band_gap_with_spin_orbit_eV": 3.2, "magnetic_order": "none"}, "run_times": {"this_property": ["HSE06 single point with band energies, 2 runs (28 atoms): 24 s (16 k-points, bands at 5 k-points) and 58 s (18 k-points, bands at 1 k-point) on 16 vCPUs (AMD EPYC).", "HSE06+SOC single point with band energies (28 atoms, 18 k-points, bands at 1 k-point): 1.8 min on 32 vCPUs (AMD EPYC).", "Together these used 79 vCPU-minutes."]}}